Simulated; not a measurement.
{"subject": "A step of wet etching: the Ge–Si bond of Ge(GeH₃)(SiH₃)(OH)–SiH₃, attacked in water by HF₂⁻, with 3 further water molecules", "context": "The cluster is a free molecule that stands for one site of SiGe, with no lattice to hold it. The etchant is met in buffered and dilute HF. Clusters and etchants are crossed systematically, so this needn't be a workable etch, and one step's rate isn't a film's etch rate.", "cluster_smiles": "[OH][Ge:1]([SiH3])([GeH3])[SiH3:2]", "etchant_smiles": "[F-:3].F", "numbered_atoms": "1 is the centre, 2 leaves it, and 3 or an atom like it attacks. Protons on N, O, S and halogens are free to move, so the names are of the starting forms.", "total_charge": -1, "method": {"search": "A learned potential (OrbMol-v2), with a correction for the solvent that we fitted to DFT, searched at random for the complexes, intermediates and saddles, with protons passing directly or by way of the other molecules. It kept only paths on which the named etchant breaks the named bond, though a water may bind the centre too, and which leave the cluster's other bonds whole. So an attack by another of the molecules, on another bond or on a capping group may be faster. Most of that search ran on a quicker network that we taught to copy the potential, which then refined the lowest. All structures are closed shells, so no path by way of radicals, or of the solid's own electrons and holes, was searched.", "structures_and_vibrations": "B3LYP-D4 in PySCF, in a C-PCM continuum of water with SMD's radii (but at least 2 Å for metals), then converged the lowest candidates, followed each saddle downhill to both its ends by relaxations in short steps, and gave the vibrations, by differences of its forces. Its basis is def2-SVP on H to F, and def2-TZVP on heavier atoms without the main groups' f functions, with diffuse functions on N, chalcogens and halogens. Every structure, vibration and energy here is from DFT or beyond. ", "energies": "Final energies are single points by PySCF, in the def2-TZVPD basis with density fitting, in SMD's continuum of water at 25 °C, with SMD18's radii for Br and I and at least 2 Å for each metal. Elements past Kr have def2's scalar-relativistic core potentials, and there is no other relativity, no spin–orbit coupling and no counterpoise correction. The second continuum is C-PCM, with 1.2 times the van der Waals radii (1.32 Å for H, and at least 2.4 Å for metals) and no surface tensions. The values in a vacuum are on the same structures. There most ions with two or more negative charges don't bind their last electrons, which only the basis holds in. CCSD(T) is a composite estimate of its basis limit in a vacuum, with ωB97M-V's solvation energy added: Hartree–Fock in quadruple zeta, MP2's correlation extrapolated from triple and quadruple zeta (both by PySCF), and Psi4's DLPNO-CCSD(T) less its local MP2 in triple zeta, with its normal cut-offs, but for a tight one on pairs and looser ones on triples. The bases are jun-cc-pV(n+d)Z for H, B to F and Al to Cl, cc-pwCVnZ for the d block, and aug-cc-pwCVnZ less its highest diffuse shell for the heavier p block, with core potentials from Cu on. The d block's outer cores and the heavier p block's d shells are correlated, and other cores are frozen. On 14 small reactions of ours, the local approximation was 0.014 eV (0.6% of their mean size) from canonical CCSD(T) on average, and at most 0.04 eV (3%), and bound every complex a little too weakly.", "charges_and_bond_orders": "Charges, Wiberg's bond orders (both in intrinsic atomic orbitals) and frontier levels are ωB97M-V's in SMD. Atoms are numbered by their lines in that point's own structure, and angles are in degrees.", "free_energies": "A free energy adds to each method's energy the zero-point and thermal terms of a rigid rotor and harmonic oscillator, with Grimme's free-rotor entropy for soft modes, at 1 mol/L. Each state is the lowest arrangement that was found for it, with no symmetry number or entropy of conformers, so values are for one bond. Changes of conformer and of hydrogen bonds, the moves of protons away from an intermediate's centre or within the reactants' and products' complexes, and a metal's uptake of water are all taken to be fast.", "barriers_and_rates": "The barrier is the largest rise in free energy along the path, from the separate reactants, their complex, or any intermediate that is reached before that rise's top. B3LYP-D4, with estimated thermal terms, judges which minima off the path are so reached. But where such a minimum seemed deep enough to raise the barrier, and its way in lay within about 30 kJ/mol of that top, ωB97M-V at 25 °C settles it for all methods. Every method's barrier is along the path that is lowest by ωB97M-V, which needn't be its own lowest. Rates are Eyring's, with no tunnelling or recrossing. The continuum is that of pure water at 25 °C at every temperature, which is a rough stand-in for a hot or concentrated bath, and its own entropy is counted in the energy. Bringing molecules together costs a gas's entropy here, so a barrier from the separate reactants probably grows too fast with temperature, by roughly 15 kJ/mol in 100 K, and these rates give no reliable activation energy."}, "known_errors": "These calculations missed their check against measurements, in every method. On 31 measured rates of molecules in water, ωB97M-V's barriers are 13 kJ/mol (17%) off on average, which is over a hundredfold in rate. It orders 49 of 53 clearly different pairs of molecules' rates rightly, but its differences are about as far off as the measured ones are large. Against 19 etch rates of Si, Ge and their compounds, each taken as one site's barrier, it's 27 kJ/mol (30%) off, and orders only 16 of 21 clear pairs rightly, so it doesn't predict selectivities. Its 22 activation energies are 30 kJ/mol (51%) too low on average. No molecule tested an oxidation, fluoride's attack on Si, or any bond of Si or Ge but Si–O, and nothing tested HfO₂, ZrO₂, a low-k film or any III–V compound but AlN. For bonds of Ge, ωB97M-V rightly makes SiGe slower than Si in TMAH, but with a barrier 40 kJ/mol (46%) too high. That of Ge in H₂O₂ is 57 (83%) too high, which wrongly makes it slower than Si there, though it really etches far faster. In our own tests, three new searches in place of the one, with an earlier and less thorough way of following them up, moved 102 barriers by 4 kJ/mol (6%) on average, 13 of them by over 10, and by at most 26. Converging and vibrating the structures again in a triple-zeta basis on every atom moved 21 smaller cases' barriers by 1.2 kJ/mol (1.4%) on average, and by at most 4. The forces leave out the grid's response. Adding it, on a finer grid, moved 34 structures' free energies by 0.3 kJ/mol on average (0.4% of a typical barrier), and by at most 3.", "separate_reactants": {"about": "The zero of every level is the cluster alone at 1 mol/L, and the etchant together with its waters at 1 mol/L, each in the continuum. The etchant's waters are arranged as in a further search, for forms with fewer hydrogen bonds, whose softer vibrations lower the free energy. ", "cluster": {"centre": "Ge2", "centre's_charge": 0.37, "centre's_neighbours": [{"atoms": "Ge2–Si4", "group": "SiH₃, which leaves", "length_ang": 2.404, "bond_order": 0.96, "charge": 0.42}, {"atoms": "Ge2–O1", "group": "OH", "length_ang": 1.852, "bond_order": 0.73, "charge": -0.89, "hydrogen_bonds_accepted": 0, "angle_from_the_leaving_atom": 107}, {"atoms": "Ge2–Si3", "group": "SiH₃", "length_ang": 2.397, "bond_order": 0.97, "charge": 0.44, "angle_from_the_leaving_atom": 113}, {"atoms": "Ge2–Ge5", "group": "GeH₃", "length_ang": 2.45, "bond_order": 0.95, "charge": 0.27, "angle_from_the_leaving_atom": 113}], "highest_filled_eV": -9.115, "lowest_empty_eV": 0.834}, "etchant_with_its_waters": {"molecules": "HF₂⁻ + 3 H₂O", "highest_filled_eV": -11.33, "imaginary_modes_counted_as_real_per_cm": ["52i"]}}, "mechanism": "direct: no adduct of the new group was found to lie on the path", "lowest_path_found": [{"point": "the reactants' complex", "molecules": "Ge₂Si₂H₁₀O + HF₂⁻ + 3 H₂O", "free_energy_at_25_C_kJ_per_mol": {"ωB97M-V": 29.7, "PBE0-D3(BJ)": 25.5, "r²SCAN-D4": 21.2, "LC-ωPBE-D3(BJ)": 32.0, "ωB97M-V in C-PCM": 26.0}, "energy_without_thermal_terms_by_ωB97M-V_kJ_per_mol": -38.9, "centre": "Ge2", "centre's_charge": 0.36, "centre's_neighbours": [{"atoms": "Ge2–Si5", "group": "SiH₃, which leaves", "length_ang": 2.401, "bond_order": 0.96, "charge": 0.42}, {"atoms": "Ge2–O1", "group": "OH", "length_ang": 1.848, "bond_order": 0.72, "charge": -0.82, "hydrogen_bonds_accepted": 2, "angle_from_the_leaving_atom": 105}, {"atoms": "Ge2–Si3", "group": "SiH₃", "length_ang": 2.395, "bond_order": 0.97, "charge": 0.44, "angle_from_the_leaving_atom": 114}, {"atoms": "Ge2–Ge4", "group": "GeH₃", "length_ang": 2.447, "bond_order": 0.96, "charge": 0.27, "angle_from_the_leaving_atom": 113}]}, {"point": "held point 1", "what": "No lower saddle was found for this part, in which Ge2–F6 forms and Ge2–Si5 breaks. In its place this is the structure relaxed with Ge2–Si5 held apart, from which DFT falls to the bonded side when it's let go.", "force_left_on_that_bond_eV_per_ang": 0.05, "free_energy_at_25_C_kJ_per_mol": {"ωB97M-V": 152.5, "PBE0-D3(BJ)": 155.8, "r²SCAN-D4": 148.6, "LC-ωPBE-D3(BJ)": 173.0, "ωB97M-V in C-PCM": 152.8}, "energy_without_thermal_terms_by_ωB97M-V_kJ_per_mol": 76.1, "centre": "Ge2", "centre's_charge": 0.9, "centre's_neighbours": [{"atoms": "Ge2–Si5", "group": "SiH₃, which leaves", "length_ang": 3.908, "bond_order": 0.04, "charge": -0.28}, {"atoms": "Ge2–O1", "group": "OH", "length_ang": 1.813, "bond_order": 0.78, "charge": -0.85, "hydrogen_bonds_accepted": 1, "angle_from_the_leaving_atom": 96}, {"atoms": "Ge2–Si3", "group": "SiH₃", "length_ang": 2.405, "bond_order": 0.94, "charge": 0.45, "angle_from_the_leaving_atom": 74}, {"atoms": "Ge2–Ge4", "group": "GeH₃", "length_ang": 2.456, "bond_order": 0.93, "charge": 0.26, "angle_from_the_leaving_atom": 70}, {"atoms": "Ge2–F6", "group": "F", "length_ang": 1.85, "bond_order": 0.54, "charge": -0.59, "hydrogen_bonds_accepted": 1, "angle_from_the_leaving_atom": 165}]}, {"point": "intermediate 1", "what": "an intermediate with the bond broken and a new group on the centre", "molecules": "Ge₂SiH₇OF + SiH₃⁻ + HF + 3 H₂O", "free_energy_at_25_C_kJ_per_mol": {"ωB97M-V": 144.9, "PBE0-D3(BJ)": 144.3, "r²SCAN-D4": 138.2, "LC-ωPBE-D3(BJ)": 160.4, "ωB97M-V in C-PCM": 141.8}, "energy_without_thermal_terms_by_ωB97M-V_kJ_per_mol": 76.9, "centre": "Ge2", "centre's_charge": 0.92, "centre's_neighbours": [{"atoms": "Ge2–Si5", "group": "SiH₃, which leaves", "length_ang": 4.101, "bond_order": 0, "charge": -0.26}, {"atoms": "Ge2–O1", "group": "OH", "length_ang": 1.812, "bond_order": 0.78, "charge": -0.85, "hydrogen_bonds_accepted": 1, "angle_from_the_leaving_atom": 103}, {"atoms": "Ge2–Si3", "group": "SiH₃", "length_ang": 2.404, "bond_order": 0.94, "charge": 0.43, "angle_from_the_leaving_atom": 69}, {"atoms": "Ge2–Ge4", "group": "GeH₃", "length_ang": 2.449, "bond_order": 0.94, "charge": 0.27, "angle_from_the_leaving_atom": 70}, {"atoms": "Ge2–F6", "group": "F", "length_ang": 1.83, "bond_order": 0.56, "charge": -0.62, "hydrogen_bonds_accepted": 0, "angle_from_the_leaving_atom": 156}]}, {"point": "saddle 1", "what": "Between the two ends of its descents, H21 moves from O1 to Si5, H24 moves from F7 to O9 and H25 moves from O9 to O1.", "unstable_mode_per_cm": "1093i", "that_mode_mostly_changes": ["O1–H21", "Si5–H21"], "free_energy_at_25_C_kJ_per_mol": {"ωB97M-V": 152.4, "PBE0-D3(BJ)": 147.7, "r²SCAN-D4": 132.1, "LC-ωPBE-D3(BJ)": 166.5, "ωB97M-V in C-PCM": 150.7}, "energy_without_thermal_terms_by_ωB97M-V_kJ_per_mol": 96.0, "centre": "Ge2", "centre's_charge": 0.89, "centre's_neighbours": [{"atoms": "Ge2–Si5", "group": "SiH₃, which leaves", "length_ang": 4.086, "bond_order": 0, "charge": -0.03}, {"atoms": "Ge2–O1", "group": "OH", "length_ang": 1.783, "bond_order": 0.86, "charge": -0.87, "hydrogen_bonds_accepted": 2, "angle_from_the_leaving_atom": 44}, {"atoms": "Ge2–Si3", "group": "SiH₃", "length_ang": 2.409, "bond_order": 0.94, "charge": 0.42, "angle_from_the_leaving_atom": 69}, {"atoms": "Ge2–Ge4", "group": "GeH₃", "length_ang": 2.445, "bond_order": 0.94, "charge": 0.27, "angle_from_the_leaving_atom": 150}, {"atoms": "Ge2–F6", "group": "F", "length_ang": 1.854, "bond_order": 0.53, "charge": -0.59, "hydrogen_bonds_accepted": 1, "angle_from_the_leaving_atom": 99}], "other_changing_bonds": [{"atoms": "O1–H21", "length_ang": 1.214, "bond_order": 0.41}, {"atoms": "Si5–H21", "length_ang": 1.863, "bond_order": 0.52}, {"atoms": "F7–H24", "length_ang": 1.053, "bond_order": 0.5}, {"atoms": "O9–H24", "length_ang": 1.332, "bond_order": 0.32}]}, {"point": "the products' complex", "molecules": "Ge₂SiH₇OF₂⁻ + SiH₄ + 3 H₂O", "free_energy_at_25_C_kJ_per_mol": {"ωB97M-V": -3.6, "PBE0-D3(BJ)": 23.6, "r²SCAN-D4": 3.8, "LC-ωPBE-D3(BJ)": 12.7, "ωB97M-V in C-PCM": 0.6}, "energy_without_thermal_terms_by_ωB97M-V_kJ_per_mol": -68.7, "centre": "Ge2", "centre's_charge": 0.95, "centre's_neighbours": [{"atoms": "Ge2–Si5", "group": "SiH₄, which leaves", "length_ang": 4.496, "bond_order": 0, "charge": 0.57}, {"atoms": "Ge2–O1", "group": "OH", "length_ang": 1.846, "bond_order": 0.69, "charge": -0.84, "hydrogen_bonds_accepted": 1}, {"atoms": "Ge2–Si3", "group": "SiH₃", "length_ang": 2.395, "bond_order": 0.94, "charge": 0.41}, {"atoms": "Ge2–Ge4", "group": "GeH₃", "length_ang": 2.441, "bond_order": 0.93, "charge": 0.24}, {"atoms": "Ge2–F6", "group": "F", "length_ang": 1.944, "bond_order": 0.41, "charge": -0.65, "hydrogen_bonds_accepted": 1}, {"atoms": "Ge2–F7", "group": "F", "length_ang": 2.032, "bond_order": 0.34, "charge": -0.67, "hydrogen_bonds_accepted": 1}]}], "barrier": {"at_25_C_kJ_per_mol": {"ωB97M-V": 152.5, "PBE0-D3(BJ)": 155.8, "r²SCAN-D4": 148.6, "LC-ωPBE-D3(BJ)": 173.0, "ωB97M-V in C-PCM": 152.8}, "range_over_the_methods_kJ_per_mol": 24.4, "that_range_as_percent_of_ωB97M-V's_barrier": 16, "by_ωB97M-V_it_runs": "from the separate reactants to held point 1", "its_parts_by_ωB97M-V_kJ_per_mol": {"energy_in_a_vacuum": 13.4, "the_continuum": 62.7, "zero_point_energy": 8.7, "thermal_enthalpy": -7.5, "minus_T_times_entropy": 75.1}, "the_same_rise_by_the_structures'_B3LYP-D4_kJ_per_mol": 169.2}, "rates": [{"celsius": 25, "barrier_by_ωB97M-V_kJ_per_mol": 152.5, "log10_of_the_rate_per_second_with_1_mol_per_L_of_etchant": {"ωB97M-V": -13.9, "PBE0-D3(BJ)": -14.5, "r²SCAN-D4": -13.2, "LC-ωPBE-D3(BJ)": -17.5, "ωB97M-V in C-PCM": -14.0}, "log10_of_the_dilute_rate_constant_from_the_separate_reactants_by_ωB97M-V_L_per_mol_s": -13.9}, {"celsius": 80, "barrier_by_ωB97M-V_kJ_per_mol": 165.2, "log10_of_the_rate_per_second_with_1_mol_per_L_of_etchant": {"ωB97M-V": -11.6, "PBE0-D3(BJ)": -12.1, "r²SCAN-D4": -11.0, "LC-ωPBE-D3(BJ)": -14.6, "ωB97M-V in C-PCM": -11.6}}], "net_reaction": {"about": "That bond's reaction with the neutral reagent, between separate molecules in the continuum with no explicit water, each at 1 mol/L but for water, which is pure. Against eight measured equilibria, ωB97M-V's net reactions are 28 kJ/mol (109%) too favourable for the four in which HF replaces a borate's OH, and 6 (47%) off on average for the rest. Against the NBS tables (Wagman et al., J. Phys. Chem. Ref. Data 11, Suppl. 2, 1982), ωB97M-V in SMD hydrates a lone HF 14 kJ/mol (43%) too weakly, and a water 4 kJ/mol (16%) too strongly, which by itself makes the side with HF too high.", "smiles": "F + [OH][Ge]([SiH3])([SiH3])[GeH3] >> [OH][Ge]([F])([SiH3])[GeH3] + [SiH4]", "free_energy_at_25_C_kJ_per_mol": {"ωB97M-V": -60.8, "PBE0-D3(BJ)": -41.4, "r²SCAN-D4": -57.2, "LC-ωPBE-D3(BJ)": -49.4, "CCSD(T)": -48.9, "ωB97M-V in C-PCM": -57.6}, "energy_without_thermal_terms_by_ωB97M-V_kJ_per_mol": -52.3}, "other_saddles_or_held_points": {"about": "These are the structures' own B3LYP-D4 energies, with no thermal terms, above the reactants' complex. None is on the paths above.", "list": [{"between": ["the reactants' complex", "an adduct"], "is_a_saddle": false, "energy_kJ_per_mol": 45.2, "changing_bonds_ang": ["Ge–F 3.37"]}, {"between": ["the reactants' complex", "the products' complex"], "is_a_saddle": true, "energy_kJ_per_mol": 159.4, "changing_bonds_ang": ["Ge–Si 3.61", "Ge–F 1.84", "Si–H 2.01", "F–H 1.04"]}]}, "starts_in_the_search": 8524, "doubts": ["Some of these results are doubtful; see the notes after them."], "series": ["Ge(OH)–SiH₃, with SiH₃ or GeH₃ on the centre, in which what changes is the number of GeH₃ groups on the centre", "Ge(GeH₃)(SiH₃)(OH)–SiH₃ with each etchant"], "structures_ang": {"the separate cluster": ["O 1.771 1.108 -0.641", "Ge 0.287 0.141 -0.099", "Si 0.921 -2.104 -0.653", "Si 0.048 0.493 2.266", "Ge -1.637 0.952 -1.382", "H 1.632 2.059 -0.512", "H 2.165 -2.480 0.067", "H -0.170 -3.029 -0.253", "H 1.152 -2.228 -2.116", "H 1.267 0.031 2.982", "H -0.153 1.938 2.547", "H -1.126 -0.265 2.771", "H -2.907 0.175 -0.982", "H -1.387 0.758 -2.891", "H -1.862 2.452 -1.104"], "the reactants' complex": ["O -0.019 0.025 -0.306", "Ge -0.353 -1.228 1.010", "Si 0.575 -3.214 0.042", "Ge -2.779 -1.307 1.317", "Si 0.820 -0.442 2.952", "F 1.591 2.310 -2.973", "F -0.010 3.673 -2.074", "O -1.298 2.413 -0.091", "O 0.217 -0.101 -3.052", "O 2.520 1.085 -0.665", "H 1.662 0.649 -0.457", "H 2.015 -3.006 -0.261", "H -0.141 -3.546 -1.216", "H 0.438 -4.345 0.995", "H -3.469 -1.634 -0.022", "H -3.291 0.056 1.823", "H -3.148 -2.392 2.349", "H 0.310 0.902 3.330", "H 0.616 -1.374 4.092", "H 2.275 -0.339 2.666", "H 0.772 3.018 -2.520", "H -1.084 2.867 0.738", "H -0.833 2.928 -0.794", "H 0.721 0.733 -3.148", "H 0.080 -0.162 -2.079", "H 2.323 1.559 -1.499", "H -0.511 0.874 -0.161"], "held point 1": ["O -0.914 -0.977 -1.186", "Ge -1.069 0.604 -0.314", "Si -3.100 0.451 0.965", "Ge 1.067 1.599 0.379", "Si -0.004 -0.772 3.186", "F -1.533 1.682 -1.744", "F 2.698 -2.068 -0.712", "O 0.832 1.794 -3.287", "O 0.654 -2.534 0.451", "O 1.234 -0.919 -2.834", "H -0.160 -0.963 -1.838", "H -3.141 -0.840 1.687", "H -4.225 0.525 -0.003", "H -3.176 1.591 1.907", "H 1.283 2.869 -0.470", "H 0.990 1.989 1.862", "H 2.210 0.607 0.132", "H -0.661 -1.641 4.255", "H 1.090 -0.167 4.061", "H -0.982 0.395 3.267", "H 0.543 -1.985 1.299", "H -0.032 1.855 -2.834", "H 1.409 2.383 -2.777", "H -0.020 -2.125 -0.147", "H 1.829 -2.265 -0.170", "H 1.269 0.056 -2.968", "H 1.911 -1.143 -2.167"], "intermediate 1": ["O 0.986 -0.510 1.714", "Ge 1.529 -0.973 0.049", "Si 0.280 -2.932 -0.569", "Ge 2.050 1.009 -1.292", "Si -1.691 -0.009 -2.301", "F 3.179 -1.676 0.413", "F -0.981 2.984 1.131", "O 1.317 2.136 2.156", "O -1.628 -0.800 2.341", "O -2.379 1.152 0.663", "H 1.152 0.455 1.903", "H 0.632 -3.995 0.408", "H 0.683 -3.356 -1.929", "H -1.173 -2.656 -0.506", "H 0.814 1.913 -1.390", "H 3.200 1.754 -0.587", "H 2.501 0.553 -2.690", "H -2.535 -1.088 -2.976", "H -0.342 -0.706 -2.467", "H -1.563 0.922 -3.504", "H -2.148 0.405 1.288", "H 2.038 2.470 1.601", "H 0.490 2.505 1.756", "H -0.657 -0.771 2.137", "H -1.926 -1.671 2.036", "H -1.651 2.094 0.898", "H -2.176 0.792 -0.285"], "saddle 1": ["O -0.040 0.754 0.063", "Ge 0.119 -0.847 0.831", "Si 0.094 -0.685 3.234", "Ge 1.666 -2.244 -0.448", "Si -1.136 2.853 2.029", "F -1.525 -1.630 0.486", "F 1.038 0.809 -3.746", "O -1.884 -1.971 -2.219", "O -0.936 0.585 -2.430", "O 2.295 1.459 -1.269", "H -1.289 -0.341 -2.463", "H -1.205 -0.129 3.687", "H 1.209 0.188 3.672", "H 0.276 -2.046 3.799", "H 3.109 -1.897 -0.045", "H 1.455 -1.973 -1.947", "H 1.379 -3.723 -0.134", "H -1.219 4.289 1.560", "H -0.394 3.025 3.337", "H -2.547 2.637 2.533", "H -0.475 1.594 0.825", "H -1.220 -2.610 -2.522", "H -1.806 -1.976 -1.242", "H 0.156 0.689 -3.186", "H -0.634 0.695 -1.478", "H 1.491 1.233 -0.743", "H 2.024 1.263 -2.185"], "the products' complex": ["O 0.458 -1.204 -2.374", "Ge 0.429 -0.210 -0.819", "Si 2.418 1.049 -0.379", "Ge -1.513 -0.652 0.592", "Si 0.261 2.388 2.847", "F -0.429 1.206 -1.839", "F 1.382 -1.791 0.030", "O -2.787 0.581 -3.031", "O 1.897 -1.798 2.639", "O -2.057 -2.152 -2.913", "H 0.998 -1.993 -2.202", "H 3.541 0.435 -1.136", "H 2.284 2.472 -0.785", "H 2.733 0.992 1.070", "H -2.638 0.374 0.357", "H -2.048 -2.065 0.275", "H -1.106 -0.609 2.078", "H 1.181 3.536 3.043", "H -1.016 2.648 3.556", "H -0.006 2.214 1.399", "H 1.697 -1.781 1.671", "H -2.675 -0.393 -3.041", "H -1.957 0.888 -2.604", "H 1.573 -0.946 2.967", "H 0.886 1.157 3.386", "H -1.130 -1.856 -2.725", "H -2.376 -2.491 -2.062"]}, "notes_on_the_results": {"doubts": ["The highest point of the climb is held point 1, and no saddle, so the barrier is only a rough one."]}, "run_times": ["search by a learned potential (OrbMol-v2) plus a model of solvation (27 atoms): 571 s on 32 vCPUs (AMD EPYC).", "convergence of saddles, with the descents to their ends, by B3LYP-D4 in C-PCM water, in PySCF, 7 runs (27 atoms): 94 to 1,822 s each on 8 vCPUs (AMD EPYC).", "relaxation of the lowest candidates by B3LYP-D4 in C-PCM water, in PySCF, 4 runs (15 to 27 atoms): 137 to 1,214 s each on 8 vCPUs (AMD EPYC, Intel Xeon).", "vibrations by B3LYP-D4 in C-PCM water, in PySCF, 5 runs (27 atoms): 441 to 913 s each on 32 vCPUs (AMD EPYC, Intel Xeon).", "def2-TZVPD single points in PySCF, in four functionals in SMD water, and in ωB97M-V also in C-PCM and a vacuum, 11 runs (2 to 27 atoms): 11 to 1,725 s each on 4 vCPUs (AMD EPYC, Intel Xeon).", "search by a learned potential (OrbMol-v2) plus a model of solvation, 3 runs (12 to 15 atoms): 43 to 333 s each on 16 vCPUs (AMD EPYC, Intel Xeon).", "vibrations by B3LYP-D4 in C-PCM water, in PySCF, 2 runs (12 to 15 atoms): 90 to 187 s each on 16 vCPUs (AMD EPYC).", "relaxation of the lowest candidates by B3LYP-D4 in C-PCM water, in PySCF, 4 runs (2 to 12 atoms): 12 to 178 s each on 4 vCPUs (AMD EPYC).", "vibrations by B3LYP-D4 in C-PCM water, in PySCF, 3 runs (2 to 12 atoms): 7 to 189 s each on 4 vCPUs (AMD EPYC).", "search by a learned potential (OrbMol-v2) plus a model of solvation, 2 runs (2 to 5 atoms): 11 to 16 s each on 4 vCPUs (AMD EPYC)."]}